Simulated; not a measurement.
{"formula": "CaFeV(P2O7)2", "space_group": "P1", "property": "surface energy and band edges", "of": {"face": "(0 0 1)", "terminations": ["half a plane of Fe, with O at 0.47 Å beneath it as cut", "half a plane of Fe, with O at 0.60 Å beneath it as cut"]}, "method": {"name": "r²SCAN+U (U = 2.5 eV on Fe and 1 eV on V) on a slab", "program": "dft"}, "notes": ["The cut leaves half of one plane on each side, and a face that ends in a whole plane can have very different values.", "The cut breaks 9.1 Fe–O (1.95 to 2.15 Å) bonds per nm², for the two new faces together.", "The slab's two sides differ, so its energy and stress are their means, and any pair of numbers is in the order of the terminations.", "In the slab, the orbitals that have a U started from the crystal's own filling. The free atoms were slightly shaken. The outer ions' other fillings weren't searched, and one may lie lower.", "The slab is bare and stoichiometric. A learned potential (PET-OMat) chose its cut and starting positions, from which r²SCAN+U relaxed it, with its middle held.", "The remaining notes are on the crystal's structure and ground state.", "In our tests on oxides, the gap in r²SCAN with a U missed measured ones by 0.5 eV on average, and was about as often too wide as too narrow.", "r²SCAN+U can choose the wrong magnetic order, or give one to a crystal that really has none."], "caution": "Some of these results are doubtful; see the notes after them.", "values": {"mean_surface_energy_J_per_m2": null, "ionisation_energy_eV": null, "electron_affinity_eV": null}, "structure": {"cell": {"a": 4.842, "b": 7.149, "c": 7.947, "alpha": 89.17, "beta": 88.82, "gamma": 73.11}, "sites": [["Ca", "1a", -0.0103, -0.0062, 0.0139], ["Fe", "1a", 0.012, 0.0052, 0.5646], ["V", "1a", 0.5688, 0.4749, 0.0732], ["P", "1a", 0.025, 0.6168, 0.8318], ["P", "1a", 0.1817, 0.2548, 0.2743], ["P", "1a", 0.4067, 0.2294, 0.7636], ["P", "1a", 0.5721, 0.8573, 0.3305], ["O", "1a", 0.0679, 0.2372, 0.4486], ["O", "1a", 0.1903, 0.6453, 0.9895], ["O", "1a", 0.1914, 0.1093, 0.7774], ["O", "1a", 0.235, 0.4529, 0.7198], ["O", "1a", 0.3642, 0.0345, 0.2143], ["O", "1a", 0.3749, 0.3855, 0.2626], ["O", "1a", 0.4009, 0.8448, 0.4887], ["O", "1a", 0.5454, 0.231, 0.9355], ["O", "1a", 0.6236, 0.1678, 0.6238], ["O", "1a", 0.6334, 0.6902, 0.2104], ["O", "1a", 0.7598, 0.5554, 0.8751], ["O", "1a", 0.8453, 0.9192, 0.3553], ["O", "1a", 0.9497, 0.293, 0.1392], ["O", "1a", 0.9527, 0.8107, 0.738]], "relaxed_in": "r²SCAN+U (U = 2.5 eV on Fe and 1 eV on V)", "starting_structure": "a calculated one from the Alexandria database", "slab": {"atoms": 84, "thickness_A": 15.9, "surface_cell": {"a": 7.15, "b": 9.68, "gamma": 106.9}}}, "ground_state": {"method": "r²SCAN+U", "program": "dft", "energy_above_hull_meV_per_atom": 18, "magnetic_order": "ferrimagnetic", "kind_of_order_is_decided_in_this_method": false}, "notes_on_the_results": {"notes": ["Those differ slightly, which adds to the error of any difference between the runs, and can by itself fail a check.", "The slab, or the cell that it's set against, may not have kept the crystal's state of spins and orbitals, since the slab has under a quarter of that cell's gap. More than 3.5 Å below the face, neighbouring atoms move 0.5 Å against each other as the slab relaxes, so it may no longer be a piece of this crystal. So its figures are unreliable, and none is given as a value.", "The remaining notes are on the crystal's structure and ground state.", "The magnetic order is undecided, since the lowest states are too close to rank with confidence."], "on_the_method": {"known_error": "None applies, since it gives no value."}}, "run_times": {"this_property": ["The learned potential PET-OMat, first guess at the structure, which DFT may not use (21 atoms): 17 s on 4 vCPUs (AMD EPYC).", "The learned potential PET-OMat, screening and relaxations of candidate slabs, 5 runs (at most 96 atoms): from 1.9 min (1 face) to 11 min (14 faces) on 16 vCPUs, summing to 24 min.", "r²SCAN+U single point, 2 runs (spin-polarised, cell with vacuum): 7.0 min (63 atoms, 10 k-points) and 40 min (126 atoms, 9 k-points) on 16 vCPUs (AMD EPYC).", "r²SCAN+U single point, 2 runs (84 atoms, spin-polarised, cell with vacuum): 52 min (10 k-points) and 2.2 h (72 k-points) on 32 vCPUs (Intel Xeon).", "r²SCAN+U single point, 18 runs (spin-polarised): from 16 s (21 atoms, 50 k-points) to 35 min (63 atoms, 84 k-points, cell with vacuum) on 16 vCPUs, summing to 2.6 h.", "r²SCAN+U single point (126 atoms, 48 k-points, spin-polarised, cell with vacuum): 25 min on 32 vCPUs (AMD EPYC).", "r²SCAN+U single point, with its SCF unconverged, 2 runs (spin-polarised, cell with vacuum): 21 min (84 atoms, 10 k-points) and 48 min (126 atoms, 9 k-points) on 16 vCPUs (AMD EPYC).", "r²SCAN+U single point, with its SCF unconverged (84 atoms, 72 k-points, spin-polarised, cell with vacuum): 1.9 h on 32 vCPUs (Intel Xeon).", "r²SCAN+U single point, out of memory, 2 runs (spin-polarised, cell with vacuum): 8 s (126 atoms, 9 k-points) and 21 s (84 atoms, 72 k-points) on 32 vCPUs.", "r²SCAN+U relaxation in a fixed cell, 8 runs (spin-polarised): from 29 s (21 atoms, 54 k-points, 6 steps) to 33 min (105 atoms, 30 k-points, cell with vacuum, 10 steps) on 16 vCPUs, summing to 66 min.", "r²SCAN+U single point with band energies, 2 runs (spin-polarised): 16 s (21 atoms, 32 k-points, bands at 1 k-point) and 30 min (105 atoms, 56 k-points, bands at 20 k-points, cell with vacuum) on 16 vCPUs.", "HSE06 single point with band energies (21 atoms, 32 k-points, bands at 4 k-points, spin-polarised): 1.8 min on 16 vCPUs (AMD EPYC).", "Together these used 279 vCPU-hours.", "These runs were for 5 cuts of its faces together."]}}